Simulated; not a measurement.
{"material": "amorphous Zr₆₇Y₂₆Si₇ oxynitride with 36% N", "nominal_atomic_percent": {"N": 22.07, "O": 39.24, "Si": 2.71, "Y": 10.06, "Zr": 25.92}, "how_its_cells_were_made": "The learned potential PET-MAD-S 1.6 cooled 6 melts of about 100 atoms (starting temperature 3900 to 4400 K) at 87 to 290 K/ps, with its pressure corrected to DFT's, to 45% of their starting temperature, and then to 300 K in a few ps. VASP, in r²SCAN+rVV10 without spin, then relaxed each glass's atoms and volume at 0 K. Springs kept the hot anions from pairing. So fast a quench leaves more disorder than a real glass has, and the composition may really crystallise or unmix.", "cell": "Number 2 of 6. One cell's values scatter about the glass's.", "atoms_in_the_cell": {"N": 22, "O": 38, "Si": 2, "Y": 10, "Zr": 26}, "structure": {"method": "A learned potential's quench, last relaxed in r²SCAN+rVV10 by our DFT code.", "cubic_cell_side_angstrom": 11.052, "positions_angstrom": {"N": [[9.81, 5.7, 9.15], [5.79, 1.64, 5.1], [10.46, 8.6, 9.04], [2.0, 5.19, 3.15], [3.47, 9.88, 5.09], [3.07, 2.17, 3.96], [8.35, 0.36, 8.38], [8.45, 10.24, 3.12], [2.27, 4.83, 0.36], [10.46, 1.5, 3.99], [8.55, 2.35, 6.07], [8.25, 2.36, 2.52], [5.03, 7.85, 5.97], [5.13, 10.67, 7.13], [10.34, 4.64, 3.35], [7.31, 5.14, 7.25], [2.94, 2.15, 10.65], [4.42, 6.26, 3.11], [10.42, 5.08, 6.3], [1.0, 7.4, 5.97], [7.84, 3.18, 9.79], [2.85, 8.91, 7.58]], "O": [[1.45, 6.62, 8.73], [0.2, 10.81, 1.59], [10.88, 7.38, 3.44], [10.65, 9.99, 6.58], [0.57, 9.78, 3.94], [5.56, 9.16, 2.77], [9.42, 8.12, 1.29], [7.14, 4.01, 4.21], [1.64, 10.74, 9.63], [0.7, 3.68, 8.92], [10.9, 3.27, 0.17], [4.03, 9.27, 10.15], [3.15, 1.74, 7.31], [2.19, 4.68, 5.9], [5.61, 0.48, 10.28], [6.77, 6.19, 10.46], [0.08, 2.22, 7.13], [4.82, 4.06, 10.91], [10.63, 5.71, 0.88], [1.47, 0.54, 5.55], [5.39, 1.12, 1.83], [4.88, 3.6, 2.56], [1.45, 7.97, 0.38], [8.07, 7.46, 3.61], [6.13, 2.45, 7.75], [5.13, 6.63, 8.39], [4.73, 4.74, 5.85], [3.29, 4.28, 8.75], [1.37, 2.2, 1.93], [4.44, 6.95, 0.46], [6.72, 8.94, 0.3], [9.06, 1.06, 0.26], [7.35, 8.26, 8.69], [2.51, 8.27, 2.75], [2.92, 0.14, 1.9], [8.28, 10.42, 5.95], [8.83, 7.76, 6.6], [7.91, 5.33, 1.57]], "Si": [[3.27, 3.81, 10.37], [4.26, 9.31, 6.59]], "Y": [[0.82, 1.27, 10.93], [8.78, 7.26, 10.34], [3.83, 0.32, 9.02], [5.76, 5.39, 1.4], [3.22, 6.43, 7.24], [8.84, 3.57, 0.58], [9.42, 3.71, 7.9], [9.47, 8.9, 4.76], [4.76, 10.25, 0.97], [6.1, 4.43, 9.12]], "Zr": [[6.9, 0.71, 6.72], [10.58, 6.77, 7.49], [1.52, 9.43, 5.93], [0.74, 4.13, 1.9], [6.32, 2.24, 3.23], [9.42, 0.67, 2.27], [0.54, 8.81, 2.08], [9.1, 3.25, 4.25], [3.65, 4.41, 4.13], [4.32, 8.16, 3.93], [7.5, 1.18, 9.99], [0.61, 5.72, 4.81], [3.81, 0.94, 5.53], [1.84, 3.25, 7.35], [3.55, 2.06, 1.7], [1.38, 0.74, 3.5], [0.55, 5.27, 10.08], [10.19, 0.94, 6.01], [6.79, 7.05, 7.03], [1.51, 8.76, 9.47], [2.83, 6.56, 1.63], [5.52, 7.85, 10.01], [9.4, 6.28, 2.49], [7.53, 8.81, 2.2], [8.99, 9.54, 7.92], [6.43, 3.67, 6.09]]}}, "density": {"method": "The volume that VASP's r²SCAN+rVV10 gave after the learned potential's quench.", "known_error": "It was 4% from the measured density (root mean square) in 45 oxide glasses and dense films.", "g_per_cm3": 5.21}, "thermal_conductivity": {"method": "Calculated by the harmonic theory of Allen and Feldman, in r²SCAN+rVV10 without spin, by our plane-wave PAW DFT code. That relaxed the cell's atoms again at its volume, to 0.003 eV/Å, and found its force constants by perturbation theory, at 500 eV and Γ. They were interpolated to 4×4×4 wavevectors, with the long-ranged forces of the Born charges. A mode's diffusivity sums its couplings to the others by the heat flux, and we gave that sum's delta function a Gaussian's standard deviation of 1.1 meV, which is four spacings of the lower half of the modes. The modes have Bose–Einstein statistics, and the structure is frozen at every temperature. Anharmonicity, the long free paths of sound waves, any electrons' heat and a film's interfaces are left out.", "known_error": "It usually reads low, and it failed its check on films. For about 55 bulk oxide glasses at room temperature, it gave a median 0.8 of the measured value, and 0.65 to 1.1 for eight in ten. About a quarter of those were measured as diffusivities, which we multiplied by our own heat capacities. For 19 oxide and nitride films the median was 0.8 too, but that range was 0.5 to 1.6, and it predicted the changes between one laboratory's films no better than assuming none. In–Zn and In–Ga–Zn oxides read 0.45 to 0.75, and no oxide of Hf or Zr could be checked. Other temperatures are nearly unchecked, and the cold values can be much lower still, as Si₃N₄'s was at 100 K.", "at_300_k_w_per_m_k": 0.929, "along_x_y_and_z_at_300_k_w_per_m_k": [0.87, 0.925, 0.992], "by_temperature_w_per_m_k": {"100 K": 0.47, "150 K": 0.652, "200 K": 0.779, "250 K": 0.867, "300 K": 0.929, "400 K": 1.0, "500 K": 1.05, "600 K": 1.07}}, "dielectric_response": {"method": "Perturbation theory in r²SCAN+rVV10 by our DFT code, on a shifted 2×2×2 mesh, with the ions' part from the harmonic modes at Γ. One soft mode can dominate that part in a cell.", "known_error": "These weren't themselves checked against measurements. In 356 oxide cells both constants were a median 2% above those of a method in VASP, whose static constant erred by about 25% against measured oxides. That one was 1.6 to 1.8 times too high for five of nine films with much La or Zr, and only 0.4 to 0.6 of the four highest measured constants, those of Nb₂O₅, SrTa₂O₆, LaLuO₃ and a bismuth borate.", "electronic_dielectric_constant": 5.41, "static_dielectric_constant": 23.0, "mean_born_charges_e": {"N": -3.28, "O": -2.63, "Si": 3.2, "Y": 3.91, "Zr": 4.87}}, "notes_on_the_results": {"remarks": ["2 of the 6 melts showed Bragg peaks at first, and ended amorphous only when cooled again, faster."]}, "run_times": ["r²SCAN+rVV10 relaxation, perturbation theory with a field and Allen–Feldman sums in our DFT code (98 atoms): 603 s on 16 vCPUs (AMD EPYC)."]}